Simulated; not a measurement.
{"formula": "Y10In3Te3", "space_group": "P-62m", "property": "relaxed structure and formation energy", "method": {"name": "r²SCAN", "program": "dft", "known_error": "On alloys and other crystals with few anions or none in our tests, it missed measured formation enthalpies by 0.05 eV per atom and volumes by 1.5% on average. Its competing phases and elements may have used any of our builds. Put on one zero, their energies agreed within 0.13 meV per atom in nine of ten, but about one magnetic run in fifty ended in another state."}, "notes": ["A learned potential took the relaxation's first steps, and DFT finished it. No distortion of lower symmetry was looked for, except any that an order of spins or orbitals brings, so the crystal may be unstable against one.", "The values with spin–orbit coupling rest on a further run, with no atom moved and the spins started along c. All the others leave it out.", "The hull is built from a list of measured and predicted phases of these elements, in the same method. Most of those were relaxed by a learned potential and then loosely by DFT, which in a few left the potential's cell as it was.", "In our tests the cohesive energies of 22 transition metals missed by 0.4 eV per atom on average, and a compound carries its elements' errors in proportion.", "The states at the Fermi level are averaged over about 0.1 eV.", "A label such as Y1 counts that element's sites, in the structure's order.", "Our list of phases has no other structure of this formula, so none was compared."], "caution": "Some of these results are doubtful; see the notes after them.", "values": {"formation_energy_eV_per_atom": -0.864, "energy_above_hull_meV_per_atom": 14, "cohesive_energy_eV_per_atom": 4.31, "band_gap_eV": 0.0, "states_at_fermi_level_per_eV_per_atom": 0.45, "unenhanced_sommerfeld_coefficient_mJ_per_K2_per_mol_of_atoms": 1.07, "density_g_per_cm3": 5.94, "volume_Å3_per_atom": 28.25, "magnetic_order": "antiferromagnetic", "kind_of_order_is_decided_in_this_method": true, "net_moment_μB_per_formula_unit": 0.0, "formation_energy_with_spin_orbit_eV_per_atom": -0.863, "band_gap_with_spin_orbit_eV": 0.0, "states_at_fermi_level_with_spin_orbit_per_eV_per_atom": 0.45, "dimensions_of_bonding": 3, "is_polar": false, "nearest_neighbours_Å": {"Y–Te": 3.06, "Y–In": 3.08, "Y–Y": 3.2}, "neighbours": {"Y1": "3 In (2 at 3.08 and 1 at 3.32 Å), 2 Te at 3.48 Å and 10 Y (2 at 3.74, 4 at 3.85 and 4 at 3.88 Å)", "Y2": "3 Te (2 at 3.06 and 1 at 3.32 Å), 2 In at 3.48 Å and 10 Y (2 at 3.80, 4 at 3.84 and 4 at 3.88 Å)", "Y3": "8 Y (2 at 3.20 to 3.23 and 6 at 3.84 to 3.85 Å), 3 In at 3.21 Å and 3 Te at 3.22 Å", "In": "9 Y at 3.08 to 3.48 Å", "Te": "9 Y at 3.06 to 3.48 Å"}, "lowest_mixture_of_other_formulas": [{"formula": "Y6InTe2", "space_group": "Pnma", "share_of_atoms": 0.562, "formation_energy_eV_per_atom": -0.881, "structure_is_by_analogy": true}, {"formula": "Y5In2Te2", "space_group": "Cmce", "share_of_atoms": 0.281, "formation_energy_eV_per_atom": -1.033, "structure_is_from": "Alexandria"}, {"formula": "Y3In2", "space_group": "I4/mcm", "share_of_atoms": 0.156, "formation_energy_eV_per_atom": -0.592, "structure_is_by_analogy": true}], "energy_above_that_mixture_meV_per_atom": 14}, "structure": {"cell": {"a": 9.005, "c": 6.436}, "sites": [["Y", "3f", 0.2399, 0, 0], ["Y", "3g", 0.7567, 0, 0.5], ["Y", "4h", "1/3", "2/3", 0.2488], ["In", "3f", 0.6089, 0, 0], ["Te", "3g", 0.3878, 0, 0.5]], "relaxed_in": "r²SCAN", "before_relaxation": {"source": "a calculated one from the Alexandria database", "space_group": "P-62m", "cell": {"a": 9.015, "c": 6.442}, "sites": [["Y", "3f", 0.2385, 0, 0], ["Y", "3g", 0.7574, 0, 0.5], ["Y", "4h", "1/3", "2/3", 0.2488], ["In", "3f", 0.6073, 0, 0], ["Te", "3g", 0.3889, 0, 0.5]]}}, "notes_on_the_results": {"notes": ["Through its 2 Te, Y1 shares corners with 16 Y (Y–Te–Y 70 to 135°). Through its 3 Te, Y2 shares edges with 4 Y, and corners with 16 Y (Y–Te–Y 73 to 142°). Through its 3 Te, Y3 shares a face with 1 Y, edges with 3 Y, and corners with 15 Y (Y–Te–Y 70 to 143°). That count leaves out In.", "The formation energy is relative to hcp Y (ferromagnetic in r²SCAN, unlike the real metal; the moments lower that metal by about 40 meV per Y atom), tetragonal In and trigonal Te.", "The relaxed crystal is itself among the listed phases, one from Alexandria.", "Only some starts reach its moments, and DFT often gives such a metal moments that the real one lacks, so this one's may not be real."]}, "run_times": {"relaxation_and_ground_state": ["The learned potential PET-MAD, first guess at the structure, which DFT may not use (16 atoms): 17 s on 4 vCPUs (Intel Xeon).", "r²SCAN single point, 13 runs: from 24 s (16 atoms, 96 k-points, light settings) to 7.8 min (32 atoms, 48 k-points, spin-polarised, light settings) on 4 vCPUs, summing to 39 min.", "r²SCAN single point, 10 runs: from 17 s (16 atoms, 96 k-points, spin-polarised, light settings) to 94 s (32 atoms, 48 k-points, spin-polarised, light settings) on 16 vCPUs, summing to 8.3 min.", "r²SCAN relaxation (16 atoms, 150 k-points, spin-polarised, 5 steps): 2.1 min on 4 vCPUs (Intel Xeon 6975P-C).", "r²SCAN relaxation (16 atoms, 96 k-points, 5 steps): 19 s on 16 vCPUs (AMD EPYC).", "r²SCAN single point with band energies (16 atoms, 288 k-points, bands at 84 k-points, spin-polarised): 2.2 min on 16 vCPUs (AMD EPYC).", "r²SCAN single point with density of states (16 atoms, 80 k-points, 640-point k-mesh for the density of states, spin-polarised): 2.9 min on 4 vCPUs (Intel Xeon Platinum 8375C).", "r²SCAN+SOC single point with density of states (16 atoms, 80 k-points, 640-point k-mesh for the density of states): 8.1 min on 16 vCPUs (AMD EPYC).", "Together these used 8.0 vCPU-hours."]}}